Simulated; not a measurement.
{"formula": "RbTlTcBr6", "space_group": "C2/c", "property": "magnetic ordering temperature, exchange couplings and magnons", "method": {"name": "r²SCAN+rVV10 fit to collinear orders' energies, with a classical Monte Carlo", "program": "The DFT code and UppASD 6.0.2", "known_error": "On insulators in our tests, it came within a quarter of the measured ordering temperature for 8 of 17, and was mostly too high."}, "notes": ["These values belong to the calculated collinear order, which may well not be the real one, and another order would have others.", "The couplings are from the energies of collinear orders, with the relaxed crystal held. 12 runs were made, in cells of up to 72 atoms. The k-meshes have 4 to 12 points.", "The model leaves out anisotropy, which can hold a collinear order against a small gain.", "The Curie–Weiss temperature is much rougher than an ordering temperature, and can have the wrong sign where couplings compete.", "A coupling's neighbours are the number of such pairs that an atom of its first site has, on average.", "With the same couplings, quantum spins S would have mean-field and Curie–Weiss temperatures (S + 1)/S times as large as these classical ones.", "The values leave out spin–orbit coupling.", "The remaining notes are on the crystal's structure and ground state.", "Without a U, the gap in r²SCAN+rVV10 of a compound with moments on an open d shell can be several times too narrow.", "r²SCAN+rVV10 can choose the wrong magnetic order, or give one to a crystal that really has none."], "caution": "Some of these results are doubtful; see the notes after them.", "structure": {"cell": {"a": 7.505, "b": 14.271, "c": 12.023, "beta": 91.87}, "sites": [["Rb", "4a", 0, 0, 0], ["Tl", "4e", 0, 0.3509, 0.25], ["Tc", "4e", 0, 0.6761, 0.25], ["Br", "8f", 0.1157, 0.4493, 0.6241], ["Br", "8f", 0.1235, 0.2008, 0.6239], ["Br", "8f", 0.2113, 0.1779, 0.137]], "relaxed_in": "r²SCAN+rVV10", "starting_structure": "a calculated one from the Alexandria database"}, "values": {"neel_temperature_K": null, "mean_field_temperature_K": null, "curie_weiss_temperature_K": -51, "model_keeps_the_order": false, "magnon_bandwidth_meV": null, "mean_spins_with_what_they_induce_μB": {"Tc": 3.0}, "chief_couplings": [{"pair": "Tc–Tc", "distance_Å": 7.29, "neighbours": 2, "spins": "opposed", "J_meV": -0.52}, {"pair": "Tc–Tc", "distance_Å": 7.5, "neighbours": 2, "spins": "parallel", "J_meV": -1.61}, {"pair": "Tc–Tc", "distance_Å": 7.5, "neighbours": 2, "spins": "opposed", "J_meV": -0.12}, {"pair": "Tc–Tc", "distance_Å": 7.84, "neighbours": 2, "spins": "parallel", "J_meV": 0.18}, {"pair": "Tc–Tc", "distance_Å": 8.06, "neighbours": 4, "spins": "opposed", "J_meV": -2.24}]}, "ground_state": {"method": "r²SCAN+rVV10", "program": "dft", "energy_above_hull_meV_per_atom": 105, "magnetic_order": "antiferromagnetic"}, "notes_on_the_results": {"notes": ["They are fitted to E = −Σ J e·e over pairs of unit vectors, so a positive J favours parallel spins. There are 5 couplings, out to 8.1 Å, which take in those of longer bonds. The fit misses the energies by 0.05 meV per spin, where those energies span 10 meV per spin.", "All of one atom's couplings add up to: Tc +7.38 meV. In such a sum each counts as positive where it favours this order. In the model, parallel spins lie 10 meV per spin above this order, with the structure held.", "Cooled in UppASD, the model ends in a spiral or canted state, 0.18 meV per spin below this order. That gain is 4.7% of the cooled state's energy. In that state the Tc–Tc pairs at 7.50 Å that are parallel in this order have a mean cosine of +0.17, and the Tc–Tc pairs at 8.06 Å that are opposed in this order have a mean cosine of −0.77.", "In a classical Monte Carlo (UppASD) the cooled state orders at 16 K, against 30 K in mean field. Since that state isn't the collinear order that was calculated, neither of its temperatures is given as a value.", "The remaining notes are on the crystal's structure and ground state.", "The crystal's relaxation began in space group P-31c with 18 atoms in the primitive cell, and didn't keep that symmetry."]}, "run_times": {"this_property": ["r²SCAN+rVV10 single point, 12 runs (spin-polarised): from 18 s (36 atoms, 12 k-points) to 61 s (72 atoms, 6 k-points) on 16 vCPUs (Intel Xeon), summing to 7.8 min.", "UppASD, classical Heisenberg Monte Carlo temperature scan with the model's ground state (4 spins and 24 couplings per cell, supercells of some thousands of spins): 38 s on 16 vCPUs (AMD EPYC).", "Together these used 2.3 vCPU-hours."]}}